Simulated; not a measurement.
{"formula": "ScRh3O6", "space_group": "Cmmm", "property": "lattice thermal conductivity", "of": {"temperature_K": 300}, "method": {"name": "harmonic phonons by finite displacements in r²SCAN", "program": "Our DFT code for the forces and phonopy 4.13 for the interpolation, with our own scripts for the force constants and sums", "known_error": "In our tests of r²SCAN, 11 of 136 crystals with a measured structure had an imaginary mode, and in 7 crystals whose lowest mode was at 20i to 73i cm⁻¹, VASP's lay within 9 cm⁻¹ of it."}, "notes": ["The electrons are smeared by 0.15 eV, which weakens any anomaly that comes from the Fermi surface.", "The modes are counted in a larger cell than the crystal's primitive one, and each wave holds several of the crystal's own. So Γ, the zone's boundary and a wave that doubles the cell are here the larger cell's, and no frequency counts as the crystal's value at one of those.", "The k-points can move a metal's low modes far: in our tests a denser mesh raised one by half in one metal, and made a large imaginary one real in another.", "The spectrum is that of this magnetic state, and weak moments that the real metal lacks could hide an instability.", "The remaining notes are on the crystal's structure and ground state.", "Without a U, r²SCAN can turn an insulating oxide or halide with moments into a metal.", "r²SCAN can give a metal moments that are too large, or that the real one lacks, and can choose the wrong order."], "caution": "Some of these results are doubtful; see the notes after them.", "values": {"conductivity_W_per_m_K": null}, "structure": {"cell": {"a": 7.01, "b": 9.928, "c": 3.179}, "sites": [["Sc", "2a", 0, 0, 0], ["Rh", "2b", 0.5, 0, 0], ["Rh", "4f", 0.25, 0.25, 0.5], ["O", "4j", 0, 0.1436, 0.5], ["O", "8p", 0.2063, 0.3705, 0]], "relaxed_in": "r²SCAN", "starting_structure": "a calculated one from the Alexandria database"}, "ground_state": {"method": "r²SCAN", "program": "our DFT code", "energy_above_hull_meV_per_atom": 47, "magnetic_order": "antiferromagnetic", "kind_of_order_is_decided_in_this_method": false}, "notes_on_the_results": {"notes": ["No conductivity was calculated, since the Boltzmann equation needs every phonon to be real.", "The imaginary modes weren't calculated again with more k-points, although too few can make one where the bands are steep.", "There are imaginary modes at 6 of the 6 wavevectors that were calculated. The lowest calculated mode is 160i cm⁻¹ at Γ. It has 81% of its kinetic energy on Sc and 17% on O, and moves the atoms mostly along a. Sc moves furthest. So in r²SCAN the crystal would distort at 0 K, but that functional can invent such a mode in a magnetic metal. In our test it gave a stable ferromagnet (hcp Co) a mode of about 250i cm⁻¹ in two codes, where PBEsol has a real one at 266 cm⁻¹.", "The remaining notes are on the crystal's structure and ground state.", "The magnetic order is undecided, since the lowest states are too close to rank with confidence.", "The ground state leaves out spin–orbit coupling, which is strong on Rh, and can change or remove the moments, and with them the order and any gap."]}, "run_times": {"this_property": ["Our DFT code, r²SCAN single point, 85 runs (spin-polarised): from 81 s (40 atoms, 108 k-points) to 12 min (80 atoms, 54 k-points) on 16 vCPUs (Intel Xeon), summing to 7.5 h.", "phonopy, phonon spectrum and thermal properties from given force constants (20 atoms): 2 s on 4 vCPUs (AMD EPYC).", "phonopy, phonon density of states from given force constants (20 atoms): 1 s on 4 vCPUs (AMD EPYC).", "Together these used 120 vCPU-hours."]}}